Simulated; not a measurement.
{"material": "amorphous La₅₃Hf₂₃Zr₁₇Si₇ oxide", "nominal_atomic_percent": {"Hf": 8.41, "La": 19.38, "O": 63.44, "Si": 2.56, "Zr": 6.22}, "how_its_cells_were_made": "The learned potential PET-MAD-S 1.6 cooled 6 melts of about 103 atoms (starting temperature 3600 to 4400 K) at 80 to 97 K/ps, with its pressure corrected to DFT's, to 45% of their starting temperature, and then to 300 K in a few ps. VASP, in r²SCAN+rVV10 without spin, then relaxed each glass's atoms and volume at 0 K. Springs kept the hot anions from pairing. So fast a quench leaves more disorder than a real glass has, and the composition may really crystallise or unmix.", "cells": 6, "density": {"method": "The volume that VASP's r²SCAN+rVV10 gave after the learned potential's quench.", "known_error": "It was 4% from the measured density (root mean square) in 45 oxide glasses and dense films.", "g_per_cm3": 6.57}, "thermal_conductivity": {"method": "Calculated by the harmonic theory of Allen and Feldman, in r²SCAN+rVV10 without spin, by our plane-wave PAW DFT code. That relaxed each cell's atoms again at its volume, to 0.003 eV/Å, and found its force constants by perturbation theory, at 500 eV and Γ. They were interpolated to 4×4×4 wavevectors, with the long-ranged forces of the Born charges. A mode's diffusivity sums its couplings to the others by the heat flux, and we gave that sum's delta function a Gaussian's standard deviation of 0.92 to 0.94 meV, which is four spacings of the lower half of the modes. The modes have Bose–Einstein statistics, and the structure is frozen at every temperature. Anharmonicity, the long free paths of sound waves, any electrons' heat and a film's interfaces are left out.", "known_error": "It usually reads low, and it failed its check on films. For about 55 bulk oxide glasses at room temperature, it gave a median 0.8 of the measured value, and 0.65 to 1.1 for eight in ten. About a quarter of those were measured as diffusivities, which we multiplied by our own heat capacities. For 19 oxide and nitride films the median was 0.8 too, but that range was 0.5 to 1.6, and it predicted the changes between one laboratory's films no better than assuming none. In–Zn and In–Ga–Zn oxides read 0.45 to 0.75, and no oxide of Hf or Zr could be checked. Other temperatures are nearly unchecked, and the cold values can be much lower still, as Si₃N₄'s was at 100 K.", "numerical_tests": "In tests on three to fourteen oxide cells each, other k-points, a higher cutoff or HSE06 moved the value at 300 K by under 2%. Twice the atoms moved Al₂O₃'s by 2%, and SiO₂'s by −1 ± 8%. VASP's force constants, with our own sum, agreed within 3% in two cells.", "cautions": ["Some of these results are doubtful; see the notes after them."], "at_300_k_w_per_m_k": 0.724, "its_standard_error_over_the_cells": 0.009, "by_cell_at_300_k_w_per_m_k": {"1": 0.749, "2": 0.749, "3": 0.717, "4": 0.697, "5": 0.73, "6": 0.704}, "thermal_diffusivity_at_300_k_mm2_per_s": 0.326, "by_temperature_w_per_m_k": {"100 K": 0.393, "150 K": 0.526, "200 K": 0.618, "250 K": 0.681, "300 K": 0.724, "400 K": 0.776, "500 K": 0.803, "600 K": 0.819}, "notes_on_the_results": {"cautions": ["In cell 2, some interpolated modes away from Γ are imaginary, and are left out."]}}, "minimum_thermal_conductivity": {"method": "Cahill and Pohl's formula, for comparison, with the speeds of sound from Voigt's averages of VASP's r²SCAN+rVV10 elastic constants. For those a learned potential proposed how the ions follow a strain.", "known_error": "For about 75 oxides and nitrides, the value at 300 K was a median 1.0 times the measured one, and 0.7 to 1.6 for eight in ten. Such cells' Young's moduli average about a fifth under the measured ones, so the speeds are probably a tenth low.", "longitudinal_and_transverse_speeds_km_per_s": [4.61, 2.3], "at_300_k_w_per_m_k": 0.78, "at_high_temperature_w_per_m_k": 0.85}, "thermodynamics": {"method": "Our harmonic sums over the same r²SCAN+rVV10 modes of our DFT code, at constant volume.", "known_error": "They weren't checked against measurements. They leave out anharmonicity, expansion, the glass transition and the configurational entropy.", "heat_capacity_j_per_g_k": {"100 K": 0.157, "150 K": 0.227, "200 K": 0.277, "250 K": 0.313, "300 K": 0.339, "400 K": 0.37, "500 K": 0.388, "600 K": 0.399}, "vibrational_entropy_at_300_k_j_per_k_and_mole_of_atoms": 22.8, "zero_point_energy_mev_per_atom": 60.8}, "vibrations": {"method": "Our sums over the same harmonic r²SCAN+rVV10 modes and Allen–Feldman diffusivities of our DFT code, with the cells pooled. A participation ratio is 1 where all atoms share a mode's energy equally.", "known_error": "They weren't checked against measurements. In four cells of various glasses, VASP's wavenumbers agreed within about 5 cm⁻¹ (root mean square). So small a cell describes the lowest band poorly, and overstates a localised mode's participation ratio.", "columns": ["per cent of the modes", "their mean diffusivity in mm²/s", "per cent of the conductivity at 300 K", "their mean participation ratio at Γ", "per cent of the infrared intensity at Γ, by the Born charges of every cell"], "by_wavenumber_per_cm": {"0 to 100": [12.6, 0.521, 25.3, 0.23, 1.7], "100 to 200": [21.4, 0.343, 27.2, 0.32, 10.0], "200 to 300": [17.5, 0.251, 15.0, 0.37, 24.1], "300 to 400": [15.3, 0.293, 13.8, 0.33, 30.0], "400 to 500": [12.8, 0.295, 10.0, 0.31, 15.3], "500 to 600": [10.0, 0.285, 6.5, 0.29, 8.0], "600 to 700": [5.1, 0.201, 1.9, 0.18, 3.3], "700 to 800": [1.9, 0.055, 0.2, 0.06, 1.4], "800 to 900": [1.6, 0.022, 0.0, 0.04, 2.0], "900 to 1000": [1.5, 0.06, 0.1, 0.04, 3.7], "1000 to 1100": [0.3, 0.039, 0.0, 0.03, 0.5]}}, "dielectric_response": {"method": "Perturbation theory in r²SCAN+rVV10 by our DFT code, on a shifted 2×2×2 mesh, with the ions' part from the harmonic modes at Γ. One soft mode can dominate that part in a cell, so these are medians over every cell.", "known_error": "These weren't themselves checked against measurements. In 356 oxide cells both constants were a median 2% above those of a method in VASP, whose static constant erred by about 25% against measured oxides. That one was 1.6 to 1.8 times too high for five of nine films with much La or Zr, and only 0.4 to 0.6 of the four highest measured constants, those of Nb₂O₅, SrTa₂O₆, LaLuO₃ and a bismuth borate.", "electronic_dielectric_constant": 4.19, "static_dielectric_constant": 22.6, "mean_born_charges_e": {"Hf": 4.67, "La": 4.15, "O": -2.5, "Si": 3.32, "Zr": 4.88}}, "run_times": ["r²SCAN+rVV10 relaxation, perturbation theory with a field and Allen–Feldman sums in our DFT code, 6 runs (101 to 104 atoms): 806 to 975 s each on 16 vCPUs (AMD EPYC)."]}